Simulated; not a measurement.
{"material": "amorphous SiO₂/largely crystalline HfO₂ with an oxide layer of Pm", "family": "dipole layers between amorphous silica and largely crystalline hafnia", "design": {"dopant": "Pm", "codopant": null, "share": 50}, "added_cations_1e14_per_cm2": {"Pm": 7.26}, "method": "Learned potentials made this structure. NEP89 quenched the two films, and PET-MAD relaxed them, and then, with every mass set to 25 u, melted the middle of the stack at 5000 K, held it at 3200 K for 4.5 ps, cooled it to 1400 K in 9 ps and then to 100 K, and relaxed it. r²SCAN in our DFT code at 500 eV (PAW, Γ point, dipole correction) then relaxed it for up to 12 steps, towards 0.12 eV/Å. Atoms tagged 0 stayed where the potentials put them, and those tagged 2 moved as one body. The undoped stacks' and crystalline oxides' values were calculated beforehand in our DFT code, with the same PAW files. A threshold shift is the vacuum step of a blank, which is the same stack with a layer of HfO₂, less this stack's. The learned potential is poor for open 4f shells, so it melted La in place of Pm, and only the DFT relaxation tells the two apart. There Pm is trivalent, with its 4f electrons held in the core, so their levels are left out of the gap.", "check_against_measurements": "This method missed its check: for six elements, differences between mean shifts were 0.32 V off, where 0.25 was allowed and predicting no change gives 0.44. That supports a large change's direction, and not its size. The other quantities are unchecked. No measured shift was compared for Pm.", "limits": "There is no silicon channel, gate metal or fixed charge, and the layer was put at the interface by hand. The potentials have no explicit long-range electrostatics. PET-MAD's energies favour large dipoles more than r²SCAN's do, so it probably exaggerates differences between layers. The slab's free faces can set its gap. The melt's height is fixed by an assumed volume for each oxide, which the added thickness mostly repeats.", "note": "This is one small glass. Its step scatters from glass to glass by 0.6 to 1.2 V, depending on the layer, so only the mean of many is a prediction. A state's shares are as our DFT code divides it among the atoms, and another division would give other shares.", "caution": "Some of these results are doubtful; see the notes after them.", "zero_of_the_shifts": "The blank only adds HfO₂ to HfO₂, which should shift nothing, yet its vacuum step lies 0.26 ± 0.05 V from that of the stack with no layer, for an unknown cause. So the zero of these shifts is unsure by about that much, and those from the blank were mostly more negative than the measured ones.", "threshold_shift_of_all_cells_V": {"mean": -0.532, "standard_error": 0.08, "cells": 127, "mean_from_the_stack_with_no_layer": -0.267}, "r2SCAN": {"vacuum_step_hafnia_less_silica_eV": -1.086, "slab_gap_eV": 3.947, "highest_filled_state_shares": {"O": 0.95, "Si": 0.01, "Hf": 0.0, "Pm": 0.05}, "lowest_empty_state_shares": {"O": 0.39, "Si": 0.0, "Hf": 0.61, "Pm": 0.0}, "threshold_shift_V": -0.473, "largest_force_left_eV_per_angstrom": 0.239, "dopants": {"Pm": {"effective_coordination_number": 5.19, "oxygen_bond_angstrom": 2.372, "share_of_its_oxygens_on_Si": 0.54, "share_of_its_oxygens_on_Hf": 0.39}}, "Si_O_Si_bridges": 41, "oxygens_on_one_Si": 14, "O_O_bonds": 0}, "structure_from_the_learned_potentials": {"cell_angstrom": [10.5, 10.5, 30.0], "elements": "O O Si O O O O Si Si O O Si O O O Si O O Si Si Si O O Si O O O Si O O Si Si O O O O O Si Si O O O Si Si O O Si O O Si O O O O O O O O O Si O Si Si O O O O Si Si O O Si O Hf O Hf O Hf Hf O O Hf Hf O O O O Hf O O O O O O O Hf O Hf O Hf O Hf O O Hf O O Hf O O O Hf O Hf O O O O O Hf O O O Hf O O O O Hf Hf O Hf Hf Hf O O O Hf O O O O O Hf O O O Pm Pm O Pm O O O O Pm Pm O O Pm O Pm Pm O", "tags": "01110100010100111001001000001100110001001010111011101010000110101111011111221112112122221122211211111212211122222222111112111212122112122221122211111111111111111111", "positions_angstrom": [[2.293, 9.936, 7.438], [7.896, 0.757, 10.204], [6.254, 9.561, 13.805], [2.558, 5.486, 11.065], [10.026, 10.475, 7.643], [9.124, 8.008, 12.062], [7.614, 9.796, 6.335], [3.198, 8.731, 6.844], [0.568, 2.601, 8.911], [5.352, 5.396, 15.66], [9.346, 1.275, 5.546], [5.01, 8.965, 11.155], [1.461, 1.271, 8.919], [9.196, 4.045, 5.678], [6.079, 4.038, 13.406], [6.586, 6.427, 9.992], [7.069, 0.282, 13.104], [6.15, 9.936, 8.49], [1.002, 10.329, 8.338], [6.945, 4.472, 12.099], [3.392, 6.002, 7.72], [3.493, 7.612, 7.997], [6.028, 5.234, 10.984], [0.441, 7.893, 6.044], [5.853, 1.203, 6.528], [0.282, 7.858, 7.685], [1.754, 5.787, 7.787], [6.083, 5.442, 6.986], [8.193, 6.39, 10.311], [5.452, 0.045, 10.841], [0.398, 6.431, 8.496], [9.341, 2.633, 6.467], [7.596, 3.122, 11.434], [3.642, 3.097, 11.033], [2.081, 8.043, 5.772], [0.166, 2.857, 7.369], [4.703, 9.292, 6.362], [3.049, 4.222, 10.075], [6.062, 10.117, 6.874], [10.09, 9.16, 5.462], [7.795, 4.598, 15.472], [6.029, 2.026, 8.989], [2.936, 2.215, 18.252], [9.2, 10.286, 6.238], [1.058, 9.395, 9.695], [1.539, 3.706, 9.587], [1.858, 9.218, 11.12], [9.614, 5.577, 7.9], [1.404, 10.392, 12.086], [6.271, 4.164, 15.139], [9.769, 2.594, 9.883], [6.267, 6.156, 8.429], [7.372, 8.671, 14.518], [4.55, 5.86, 6.519], [3.447, 9.031, 10.796], [10.116, 6.56, 5.532], [7.469, 5.895, 6.212], [5.995, 3.833, 6.99], [8.076, 2.392, 7.447], [6.397, 0.573, 9.636], [5.344, 8.729, 12.709], [9.087, 5.544, 6.323], [8.689, 1.971, 10.962], [3.85, 4.76, 8.69], [1.564, 7.82, 11.958], [9.671, 6.998, 14.89], [5.832, 7.825, 10.346], [1.244, 6.363, 11.379], [6.465, 2.39, 7.472], [9.571, 1.424, 12.155], [0.433, 6.671, 10.018], [8.992, 6.472, 11.774], [6.356, 4.553, 20.878], [7.992, 0.705, 20.282], [4.578, 0.566, 22.528], [8.07, 1.828, 24.107], [0.572, 2.843, 14.06], [0.993, 5.916, 20.39], [6.327, 3.284, 19.224], [6.316, 2.979, 24.536], [5.795, 2.652, 15.507], [6.332, 8.44, 19.144], [9.816, 4.414, 23.005], [9.812, 9.94, 20.901], [4.577, 5.816, 22.523], [9.823, 0.538, 24.481], [1.066, 0.572, 22.524], [4.572, 7.076, 24.104], [9.67, 1.843, 19.99], [1.508, 7.705, 19.627], [9.825, 8.229, 24.534], [8.073, 8.544, 22.721], [4.574, 8.543, 22.716], [8.101, 9.615, 19.037], [2.866, 3.299, 17.087], [4.57, 1.828, 24.107], [10.326, 2.911, 16.881], [4.684, 5.861, 20.35], [7.108, 1.55, 18.468], [9.852, 8.528, 19.181], [6.316, 9.857, 20.864], [1.067, 1.829, 24.106], [7.884, 7.05, 18.667], [1.066, 3.296, 22.714], [1.069, 7.079, 24.101], [2.814, 10.322, 20.724], [1.636, 2.304, 19.278], [10.108, 3.456, 18.724], [6.326, 0.538, 24.479], [4.569, 3.29, 22.712], [2.819, 5.786, 24.466], [9.822, 9.666, 23.008], [8.065, 5.822, 22.524], [2.818, 4.409, 23.002], [8.067, 3.295, 22.716], [1.061, 5.819, 22.521], [10.023, 7.946, 17.318], [4.204, 7.41, 19.138], [6.355, 7.045, 20.65], [0.737, 7.876, 15.792], [5.04, 4.778, 18.681], [2.82, 8.226, 24.532], [6.359, 1.943, 20.805], [4.751, 0.666, 20.486], [9.864, 4.582, 20.85], [6.32, 5.786, 24.48], [9.702, 7.089, 20.559], [6.32, 8.228, 24.538], [2.785, 8.996, 18.67], [6.325, 9.662, 23.01], [8.078, 0.571, 22.526], [0.883, 0.703, 20.384], [8.089, 5.838, 20.32], [6.318, 4.413, 23.007], [0.772, 5.054, 18.615], [9.817, 2.98, 24.534], [2.82, 0.537, 24.474], [8.071, 7.076, 24.108], [2.819, 2.978, 24.532], [2.53, 8.2, 16.924], [4.732, 9.913, 18.907], [1.072, 8.546, 22.71], [9.816, 5.788, 24.476], [2.823, 9.662, 23.007], [8.058, 5.489, 12.7], [4.335, 2.216, 19.158], [5.152, 10.33, 14.72], [1.471, 2.191, 12.12], [1.473, 1.395, 15.61], [2.993, 1.688, 13.812], [7.666, 7.06, 16.176], [1.598, 6.005, 15.555], [0.524, 9.745, 15.021], [10.47, 5.67, 12.146], [2.834, 5.046, 20.815], [10.171, 4.642, 15.031], [5.576, 0.472, 16.845], [8.138, 4.228, 18.89], [0.861, 10.005, 18.801], [5.059, 1.784, 13.15], [2.982, 0.728, 17.529], [9.371, 9.808, 13.295], [3.406, 5.662, 16.926], [6.202, 8.645, 17.158]]}, "structure_after_r2SCAN": {"cell_angstrom": [10.5, 10.5, 30.0], "elements": "O O Si O O O O Si Si O O Si O O O Si O O Si Si Si O O Si O O O Si O O Si Si O O O O O Si Si O O O Si Si O O Si O O Si O O O O O O O O O Si O Si Si O O O O Si Si O O Si O Hf O Hf O Hf Hf O O Hf Hf O O O O Hf O O O O O O O Hf O Hf O Hf O Hf O O Hf O O Hf O O O Hf O Hf O O O O O Hf O O O Hf O O O O Hf Hf O Hf Hf Hf O O O Hf O O O O O Hf O O O Pm Pm O Pm O O O O Pm Pm O O Pm O Pm Pm O", "tags": "01110100010100111001001000001100110001001010111011101010000110101111011111221112112122221122211211111212211122222222111112111212122112122221122211111111111111111111", "positions_angstrom": [[2.293, 9.936, 7.438], [7.875, 0.733, 10.198], [5.956, 9.789, 13.732], [2.559, 5.574, 11.041], [10.026, 10.475, 7.643], [9.02, 8.113, 11.991], [7.614, 9.796, 6.335], [3.198, 8.731, 6.844], [0.568, 2.601, 8.911], [4.995, 5.547, 15.446], [9.346, 1.275, 5.546], [4.997, 8.953, 11.078], [1.461, 1.271, 8.919], [9.196, 4.045, 5.678], [6.054, 4.103, 13.331], [6.652, 6.424, 9.977], [6.81, 0.491, 13.043], [6.15, 9.936, 8.49], [1.002, 10.329, 8.338], [7.018, 4.453, 12.064], [3.392, 6.002, 7.72], [3.493, 7.612, 7.997], [6.117, 5.192, 10.928], [0.441, 7.893, 6.044], [5.853, 1.203, 6.528], [0.282, 7.858, 7.685], [1.754, 5.787, 7.787], [6.083, 5.442, 6.986], [8.259, 6.379, 10.275], [5.38, 0.043, 10.785], [0.398, 6.431, 8.496], [9.341, 2.633, 6.467], [7.702, 3.091, 11.488], [3.592, 3.164, 11.114], [2.081, 8.043, 5.772], [0.166, 2.857, 7.369], [4.703, 9.292, 6.362], [3.032, 4.268, 10.1], [6.062, 10.117, 6.874], [10.09, 9.16, 5.462], [7.527, 4.956, 15.441], [6.029, 2.026, 8.989], [2.663, 2.524, 17.978], [9.2, 10.286, 6.238], [1.044, 9.41, 9.691], [1.53, 3.708, 9.62], [2.015, 9.297, 11.013], [9.614, 5.577, 7.9], [1.991, 10.618, 11.88], [6.055, 4.386, 15.052], [9.801, 2.561, 9.929], [6.267, 6.156, 8.429], [7.077, 8.91, 14.47], [4.55, 5.86, 6.519], [3.504, 8.825, 10.519], [10.116, 6.56, 5.532], [7.469, 5.895, 6.212], [5.995, 3.833, 6.99], [8.076, 2.392, 7.447], [6.374, 0.571, 9.636], [5.139, 8.827, 12.677], [9.087, 5.544, 6.323], [8.717, 1.886, 10.981], [3.85, 4.76, 8.69], [1.587, 7.973, 11.926], [9.359, 7.342, 14.72], [5.962, 7.828, 10.404], [1.276, 6.498, 11.385], [6.465, 2.39, 7.472], [9.617, 1.212, 12.107], [0.438, 6.683, 10.017], [9.006, 6.565, 11.75], [6.052, 4.858, 20.653], [7.704, 1.007, 20.05], [4.294, 0.928, 22.325], [7.786, 2.189, 23.904], [0.265, 3.119, 13.828], [0.693, 6.225, 20.194], [6.024, 3.583, 18.993], [6.032, 3.34, 24.333], [5.593, 2.868, 15.455], [6.041, 8.727, 18.939], [9.532, 4.775, 22.802], [9.566, 10.291, 20.702], [4.293, 6.177, 22.32], [9.539, 0.899, 24.278], [0.783, 0.933, 22.321], [4.288, 7.437, 23.902], [9.392, 2.139, 19.713], [1.212, 8.049, 19.504], [9.542, 8.59, 24.331], [7.789, 8.905, 22.518], [4.291, 8.904, 22.513], [7.845, 9.844, 18.894], [2.557, 3.649, 16.857], [4.287, 2.19, 23.904], [10.048, 3.289, 16.621], [4.393, 6.164, 20.145], [6.759, 1.77, 18.277], [9.667, 8.894, 19.012], [6.025, 10.187, 20.656], [0.784, 2.19, 23.903], [7.397, 7.195, 18.407], [0.783, 3.657, 22.512], [0.785, 7.44, 23.898], [2.539, 10.657, 20.533], [1.366, 2.597, 19.01], [9.838, 3.773, 18.481], [6.043, 0.899, 24.276], [4.286, 3.651, 22.51], [2.535, 6.148, 24.264], [9.539, 10.027, 22.805], [7.782, 6.183, 22.321], [2.534, 4.77, 22.799], [7.783, 3.656, 22.514], [0.778, 6.18, 22.318], [9.666, 8.204, 17.169], [3.917, 7.715, 18.959], [6.059, 7.36, 20.488], [0.437, 8.129, 15.659], [4.696, 5.066, 18.478], [2.536, 8.587, 24.33], [6.079, 2.274, 20.591], [4.477, 0.986, 20.272], [9.581, 4.911, 20.651], [6.037, 6.148, 24.277], [9.373, 7.398, 20.28], [6.036, 8.589, 24.335], [2.52, 9.254, 18.49], [6.042, 10.023, 22.807], [7.794, 0.932, 22.323], [0.624, 1.049, 20.176], [7.768, 6.13, 20.097], [6.035, 4.774, 22.804], [0.529, 5.357, 18.431], [9.534, 3.341, 24.331], [2.536, 0.898, 24.272], [7.788, 7.437, 23.906], [2.535, 3.339, 24.329], [2.222, 8.382, 16.792], [4.423, 10.216, 18.7], [0.788, 8.907, 22.508], [9.533, 6.149, 24.274], [2.539, 10.023, 22.804], [8.134, 5.483, 12.667], [4.049, 2.494, 18.893], [4.84, 10.583, 14.598], [1.382, 2.252, 12.065], [1.1, 1.742, 15.425], [2.734, 2.044, 13.865], [7.446, 7.34, 16.083], [1.232, 6.229, 15.399], [0.226, 10.026, 14.887], [10.504, 5.862, 12.212], [2.541, 5.368, 20.64], [9.893, 4.923, 14.755], [5.219, 0.75, 16.711], [7.857, 4.469, 18.703], [0.636, 10.34, 18.588], [4.8, 2.026, 13.195], [2.722, 1.072, 17.198], [8.979, 9.811, 13.348], [3.103, 5.874, 16.679], [5.957, 9.001, 16.969]]}, "notes_on_the_results": {"known_limit": "Where our DFT code holds a lanthanide's 4f shell in the core, it uses pslibrary's PAW files with an added f projector. That projector was set by agreement with VASP, so a repeat in VASP isn't wholly independent. "}, "run_times": ["melt and quench of 2 cells with the learned potential PET-MAD, 64 runs (164 atoms): 2,072 to 5,028 s each on 4 vCPUs (AMD EPYC, Intel Xeon).", "r²SCAN relaxation in our DFT code, 128 runs (164 atoms): 156 to 1,005 s each on 16 vCPUs (AMD EPYC, Intel Xeon).", "HSE06 single point in our DFT code, 4 runs (164 atoms): 430 to 716 s each on 16 vCPUs (AMD EPYC, Intel Xeon)."]}